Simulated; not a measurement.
{"property": "hyperfine couplings of a paramagnetic defect, as ESR and ENDOR would see them", "host": "wurtzite AlN", "formula": "AlN", "defect": "Si on a site of Al next to a vacancy of N", "symbol": "Si_Al–v_N", "charge": -3, "spin_S": "1/2", "method": "Every coupling is calculated by DFT, and not measured, in the plane-wave PAW program VASP 6.6.1 (a patched build), with the tensors as in Szász, Hornos, Marsman and Gali (Phys. Rev. B 88, 075202). Each is under its method's name: the screened hybrid HSE06; DD-PBE0, an unscreened hybrid with a share of 1/ε∞ = 0.236 of exact exchange (with ε∞ from r²SCAN in our DFT code); the meta-GGA r²SCAN; or the GGA PBEsol. With less exact exchange a trapped carrier tends to spread further. The cell has 160 sites, on r²SCAN's lattice from our DFT code, with the Γ point alone, a cutoff of 400 eV and the PAW files Al_GW, N and Si_GW. The starting structure and the spin came from an earlier search over sites, shapes and spins, in r²SCAN and HSE06 in our DFT code. HSE06 relaxed it at that spin, aiming at forces under 0.05 eV/Å. Each method was then made self-consistent at that one structure and spin, from HSE06's orbitals. To show the one k-point's error, which is probably smaller in the hybrids, PBEsol was also run on a 2×2×2 Monkhorst–Pack mesh. The contact term includes VASP's perturbative term for the core's polarisation at N, which VASP finds with a GGA's potential in every method. It leaves out the frozen core's polarisation at Al and Si. The calculation is scalar-relativistic, with no spin–orbit coupling, and so has no g shift and no orbital term. It has no vibrations either. Nuclear spins, moments and abundances are from EasySpin's table, after Stone (IAEA INDC(NDS)-0658 and 0650).", "lab_check": "For nuclei other than transition-metal guests' own, the method passed its check against 73 measured couplings of 45 centres: HSE06's median error in a coupling's size was 7%, with 65 within 30%. DD-PBE0's was 7%, r²SCAN's 10% and PBEsol's 19%. HSE06's median error in 16 measured quadrupole couplings' sizes was 8%, and 58 of 71 centres had the point group of their source's model. Signs weren't checked, and many of the measured values were read from abstracts or from others' tables. Another 8 measured centres have no finished calculation.", "known_error": "In tests in HSE06 on a few centres, the largest coupling of the atom with the most spin changed by up to 7% in a cell twice as large (5 centres, in SiC, AlN, Si₃N₄ and HfO₂), by up to 3% with a higher cutoff and finer grids (9 centres), and by under 1% when relaxed further (10). In the first two of those tests, weaker couplings changed by up to 11% and 6%. All of those were at the Γ point. For five more centres in smaller cells of InGaZnO₄, In₂O₃ and ZnO, three of them at a mean-value point, the higher cutoff and finer grids changed none by over 4%. In narrower gaps the spin reaches further, and the errors are larger: for Se⁺ in Si, in PBEsol, 512 sites on a mesh changed the nearest Si's coupling by about 20%, and a weaker one by over a factor of two. Each PAW file was tested on a few small radicals or free ions, against all-electron X2C in PySCF in the same functional, with the coupling's operator by our own code. Each isotope below has VASP's error in a for the worst test with s-like spin, and for the worst with pure p or d spin, whose a comes from polarisation alone, where there was such a test. Those errors are percentages of the all-electron HSE06 value, and a positive one lies on the side away from zero. With p or d spin, much of r²SCAN's and PBEsol's difference from HSE06 in a is this error in the core's treatment, so b and the atoms' spins compare the functionals more fairly. The field gradients weren't tested in that way. Quadrupole couplings of B, Zn, Ga, Ge and In may be somewhat off. Searching 61 defects again, with three times the random moves, found a lower state at 7 of their 183 stable charges (4%).", "definitions": "Couplings are for H = S·A·I, with the state's whole spin S, and include the sign of the isotope's magnetic moment. The isotropic part a is the contact term. The axial part b is half of the dipolar principal value of largest size, so an axial tensor has a + 2b along its axis and a − b across it. At g = 2, 28.0 MHz splits a line by 1 mT. Vzz is the electric field gradient's principal value of largest size, and η is |Vxx − Vyy|/|Vzz|. In the methods other than HSE06, b and Vzz are from the principal values whose axes lie nearest to HSE06's. An atom's spin is the net spin, in electrons, of all the space that is nearer to it than to any other atom, so a vacancy's is shared among its neighbours. The parts by angular momentum are those within its PAW sphere, which misses much of a diffuse orbital and can take in some of a neighbour's. Places are in Å from the defect's middle. They and the axes are in the Cartesian frame of the primitive cell below. A small v is a vacancy.", "notes": ["The quadrupole coupling of Al may be somewhat too small, through its PAW file."], "structure_in_HSE06": {"in_words": "One Si lies 0.83 Å from a 4-fold site of N, with 4 Al at 2.32 to 2.77 Å and 3 N at 2.65 to 2.97 Å. A 4-fold site of Al is empty, 1.06 Å from the Si. Of the host's other atoms, these have drawn together: N–Al from 3.08 to 2.17 Å.", "atoms_as_element_x_y_z_spin": ["Si -0.44 0.26 -0.14 0.40", "N 2.14 0.71 -0.50 0.09", "N 0.45 -2.23 -0.51 0.09", "Al -2.65 -0.35 0.21 0.10", "Al -1.03 2.48 0.22 0.10", "Al -1.05 0.60 -2.38 0.03", "N 0.46 -0.28 2.64 0.03"]}, "spin_on_all_atoms_by_element": {"HSE06": {"Al": 0.26, "N": 0.34, "Si": 0.4}, "DD-PBE0": {"Al": 0.26, "N": 0.34, "Si": 0.4}, "r²SCAN": {"Al": 0.24, "N": 0.35, "Si": 0.41}, "PBEsol": {"Al": 0.27, "N": 0.37, "Si": 0.36}, "PBEsol on the mesh": {"Al": 0.29, "N": 0.36, "Si": 0.36}}, "isotopes": {"²⁹Si": {"I": "1/2", "γ/2π_MHz/T": -8.465, "natural_abundance_percent": 4.6832, "tests_on_radicals": {"with s-like spin": {"all_electron_a_in_HSE06_MHz": -416, "VASP's_error_percent": {"HSE06": 1, "r²SCAN": -5, "PBEsol": 2}}, "with pure p spin": {"all_electron_a_in_HSE06_MHz": -145, "VASP's_error_percent": {"HSE06": 3, "r²SCAN": -15, "PBEsol": 8}}, "VASP's_error_in_b_in_HSE06_percent": -1}}, "²⁷Al": {"I": "5/2", "γ/2π_MHz/T": 11.103, "Q_barn": 0.1466, "natural_abundance_percent": 100.0, "tests_on_radicals": {"with s-like spin": {"all_electron_a_in_HSE06_MHz": 640, "VASP's_error_percent": {"HSE06": -1, "r²SCAN": -5, "PBEsol": 0}}, "with pure p spin": {"all_electron_a_in_HSE06_MHz": -118, "VASP's_error_percent": {"HSE06": 4, "r²SCAN": 11, "PBEsol": -4}}, "VASP's_error_in_b_in_HSE06_percent": 0}}, "¹⁴N": {"I": "1", "γ/2π_MHz/T": 3.078, "Q_barn": 0.02044, "natural_abundance_percent": 99.632, "tests_on_radicals": {"with s-like spin": {"all_electron_a_in_HSE06_MHz": 127, "VASP's_error_percent": {"HSE06": 2, "r²SCAN": 13, "PBEsol": 5}}, "with pure p spin": {"all_electron_a_in_HSE06_MHz": 26.2, "VASP's_error_percent": {"HSE06": 6, "r²SCAN": 67, "PBEsol": 22}}, "VASP's_error_in_b_in_HSE06_percent": 3}}}, "about_the_shells": "No symmetry was imposed on the runs. The approximate point group has those of the crystal's operations that keep the nearby atoms within 0.07 Å (0.2 Å in a flexible network, if its bonds match), and the main spins and their couplings within 15%, in HSE06 or on a mesh if one was run. Spins and tensors are averaged over it, since the supercell and its k-point often have less symmetry than the defect. Where they split like nuclei by more than that, the group found is too low. A shell is the nuclei of one element that lie about as far from the defect's middle and whose principal values match within about 5% of the largest, by symmetry or by chance. Its values are their mean, and its place, neighbours and axis are those of one of them. Only the defect's own atoms, those with the most spin and the most strongly coupled are given, and none that lies nearly as close to the defect's image in the next cell. The values are for one frozen structure, whose spin can be gathered on fewer atoms than ESR finds. A real centre that hops or tunnels between like distortions shows their average, and one on another of the host's sites may differ.", "approximate_point_group": "Cs", "shells": [{"nucleus": "²⁹Si", "count": 1, "role": "the defect's own and the one with the most spin in HSE06", "place_Å": "-0.44 0.26 -0.14", "neighbours": "3 Al at 2.32 to 2.35 Å and 2 N at 2.65 to 2.66 Å", "spin_on_each_atom": {"HSE06": 0.399, "DD-PBE0": 0.397, "r²SCAN": 0.406, "PBEsol": 0.36, "PBEsol on the mesh": 0.357}, "spin_in_its_sphere_in_HSE06": {"s": 0.1, "p": 0.113, "d": 0.003}, "isotropic_a_MHz": {"HSE06": -901, "DD-PBE0": -901, "r²SCAN": -905, "PBEsol": -831, "PBEsol on the mesh": -827}, "axial_b_MHz": {"HSE06": -30.1, "DD-PBE0": -30.0, "r²SCAN": -28.4, "PBEsol": -28.1, "PBEsol on the mesh": -27.6}, "principal_values_in_HSE06_MHz": [-961, -873, -869], "axis_of_b_in_HSE06": "0.86 -0.50 0.08"}, {"nucleus": "²⁷Al", "count": 2, "place_Å": "-1.03 2.48 0.22", "from_the_nearest_atom_with_the_most_spin_Å": 2.33, "neighbours": "3 N at 1.91 to 1.93 Å and 1 Si at 2.33 Å", "spin_on_each_atom": {"HSE06": 0.102, "DD-PBE0": 0.102, "r²SCAN": 0.099, "PBEsol": 0.098, "PBEsol on the mesh": 0.099}, "spin_in_its_sphere_in_HSE06": {"s": 0.01, "p": 0.018, "d": 0.006}, "isotropic_a_MHz": {"HSE06": 90.5, "DD-PBE0": 90.1, "r²SCAN": 85.0, "PBEsol": 88.8, "PBEsol on the mesh": 93.6}, "axial_b_MHz": {"HSE06": 8.88, "DD-PBE0": 8.85, "r²SCAN": 8.78, "PBEsol": 8.04, "PBEsol on the mesh": 8.04}, "principal_values_in_HSE06_MHz": [108, 82.9, 80.4], "axis_of_b_in_HSE06": "0.40 0.86 0.32", "quadrupole_coupling_eQVzz/h_MHz": {"HSE06": -7.22, "DD-PBE0": -7.21, "r²SCAN": -7.25, "PBEsol": -6.68, "PBEsol on the mesh": -6.56}, "η_in_HSE06": 0.56}, {"nucleus": "¹⁴N", "count": 2, "place_Å": "0.45 -2.23 -0.51", "from_the_nearest_atom_with_the_most_spin_Å": 2.66, "neighbours": "3 Al at 1.80 to 1.82 Å", "spin_on_each_atom": {"HSE06": 0.094, "DD-PBE0": 0.094, "r²SCAN": 0.097, "PBEsol": 0.098, "PBEsol on the mesh": 0.094}, "spin_in_its_sphere_in_HSE06": {"s": 0.01, "p": 0.061}, "isotropic_a_MHz": {"HSE06": 27.1, "DD-PBE0": 26.9, "r²SCAN": 30.1, "PBEsol": 23.1, "PBEsol on the mesh": 24.2}, "core's_part_of_a_in_HSE06_MHz": -4.15, "axial_b_MHz": {"HSE06": 4.54, "DD-PBE0": 4.55, "r²SCAN": 4.69, "PBEsol": 4.5, "PBEsol on the mesh": 4.24}, "principal_values_in_HSE06_MHz": [36.1, 22.6, 22.5], "axis_of_b_in_HSE06": "-0.29 0.93 0.21", "quadrupole_coupling_eQVzz/h_MHz": {"HSE06": 0.24, "DD-PBE0": 0.24, "r²SCAN": 0.23, "PBEsol": 0.19, "PBEsol on the mesh": 0.19}, "η_in_HSE06": 0.98}, {"nucleus": "²⁷Al", "count": 1, "place_Å": "-1.05 0.60 -2.38", "from_the_nearest_atom_with_the_most_spin_Å": 2.35, "neighbours": "3 N at 1.91 to 1.93 Å and 1 Si at 2.35 Å", "spin_on_each_atom": {"HSE06": 0.029, "DD-PBE0": 0.029, "r²SCAN": 0.024, "PBEsol": 0.032, "PBEsol on the mesh": 0.033}, "spin_in_its_sphere_in_HSE06": {"s": -0.003, "p": -0.002, "d": 0.005}, "isotropic_a_MHz": {"HSE06": -29.0, "DD-PBE0": -28.6, "r²SCAN": -33.3, "PBEsol": -17.4, "PBEsol on the mesh": -17.2}, "axial_b_MHz": {"HSE06": 1.49, "DD-PBE0": 1.49, "r²SCAN": 1.6, "PBEsol": 1.36, "PBEsol on the mesh": 1.36}, "principal_values_in_HSE06_MHz": [-31.1, -29.8, -26.0], "axis_of_b_in_HSE06": "0.84 -0.48 -0.26", "quadrupole_coupling_eQVzz/h_MHz": {"HSE06": -6.23, "DD-PBE0": -6.22, "r²SCAN": -6.21, "PBEsol": -5.69, "PBEsol on the mesh": -5.68}, "η_in_HSE06": 0.2}, {"nucleus": "¹⁴N", "count": 2, "place_Å": "-2.64 3.34 -0.43", "from_the_nearest_atom_with_the_most_spin_Å": 3.8, "neighbours": "4 Al at 1.88 to 1.93 Å", "spin_on_each_atom": {"HSE06": 0.034, "DD-PBE0": 0.034, "r²SCAN": 0.035, "PBEsol": 0.035, "PBEsol on the mesh": 0.034}, "spin_in_its_sphere_in_HSE06": {"s": 0.004, "p": 0.019}, "isotropic_a_MHz": {"HSE06": 11.1, "DD-PBE0": 11.1, "r²SCAN": 12.0, "PBEsol": 10.7, "PBEsol on the mesh": 13.0}, "core's_part_of_a_in_HSE06_MHz": -1.33, "axial_b_MHz": {"HSE06": 1.56, "DD-PBE0": 1.57, "r²SCAN": 1.66, "PBEsol": 1.57, "PBEsol on the mesh": 1.34}, "principal_values_in_HSE06_MHz": [14.2, 9.58, 9.51], "axis_of_b_in_HSE06": "-0.44 0.89 -0.08", "quadrupole_coupling_eQVzz/h_MHz": {"HSE06": 0.07, "DD-PBE0": 0.07, "r²SCAN": 0.07, "PBEsol": 0.07, "PBEsol on the mesh": 0.09}}, {"nucleus": "¹⁴N", "count": 1, "place_Å": "0.46 -0.28 2.64", "from_the_nearest_atom_with_the_most_spin_Å": 2.97, "neighbours": "4 Al at 1.80 to 2.17 Å", "spin_on_each_atom": {"HSE06": 0.029, "DD-PBE0": 0.029, "r²SCAN": 0.031, "PBEsol": 0.03, "PBEsol on the mesh": 0.03}, "spin_in_its_sphere_in_HSE06": {"s": 0.003, "p": 0.017}, "isotropic_a_MHz": {"HSE06": 6.96, "DD-PBE0": 6.9, "r²SCAN": 7.86, "PBEsol": 5.69, "PBEsol on the mesh": 5.74}, "core's_part_of_a_in_HSE06_MHz": -1.23, "axial_b_MHz": {"HSE06": 1.42, "DD-PBE0": 1.42, "r²SCAN": 1.53, "PBEsol": 1.43, "PBEsol on the mesh": 1.44}, "principal_values_in_HSE06_MHz": [9.8, 5.56, 5.53], "axis_of_b_in_HSE06": "0.26 -0.15 0.95", "quadrupole_coupling_eQVzz/h_MHz": {"HSE06": -0.43, "DD-PBE0": -0.44, "r²SCAN": -0.39, "PBEsol": -0.34, "PBEsol on the mesh": -0.34}, "η_in_HSE06": 0.01}, {"nucleus": "²⁷Al", "count": 1, "place_Å": "-1.12 0.64 2.52", "from_the_nearest_atom_with_the_most_spin_Å": 2.77, "neighbours": "4 N at 1.83 to 2.03 Å", "spin_on_each_atom": {"HSE06": -0.002, "DD-PBE0": -0.002, "r²SCAN": -0.005, "PBEsol": 0.001, "PBEsol on the mesh": 0.001}, "spin_in_its_sphere_in_HSE06": {"s": -0.001, "p": -0.002}, "isotropic_a_MHz": {"HSE06": -5.6, "DD-PBE0": -5.55, "r²SCAN": -5.9, "PBEsol": -4.59, "PBEsol on the mesh": -4.63}, "axial_b_MHz": {"HSE06": 0.17, "DD-PBE0": 0.17, "r²SCAN": 0.27, "PBEsol": 0.15, "PBEsol on the mesh": 0.15}, "principal_values_in_HSE06_MHz": [-5.84, -5.7, -5.27], "axis_of_b_in_HSE06": "0.78 -0.45 0.44", "quadrupole_coupling_eQVzz/h_MHz": {"HSE06": 9.29, "DD-PBE0": 9.28, "r²SCAN": 8.75, "PBEsol": 8.65, "PBEsol on the mesh": 8.63}, "η_in_HSE06": 0.98}, {"nucleus": "²⁷Al", "count": 2, "place_Å": "1.97 2.40 0.14", "from_the_nearest_atom_with_the_most_spin_Å": 3.24, "neighbours": "4 N at 1.81 to 1.93 Å", "spin_on_each_atom": {"HSE06": -0.001, "DD-PBE0": -0.001, "r²SCAN": -0.001, "PBEsol": 0.0, "PBEsol on the mesh": 0.0}, "spin_in_its_sphere_in_HSE06": {"p": -0.001}, "isotropic_a_MHz": {"HSE06": -4.63, "DD-PBE0": -4.61, "r²SCAN": -5.2, "PBEsol": -4.02, "PBEsol on the mesh": -4.02}, "axial_b_MHz": {"HSE06": 0.24, "DD-PBE0": 0.24, "r²SCAN": 0.23, "PBEsol": 0.25, "PBEsol on the mesh": 0.25}, "principal_values_in_HSE06_MHz": [-5.04, -4.7, -4.16], "axis_of_b_in_HSE06": "0.55 0.81 0.20", "quadrupole_coupling_eQVzz/h_MHz": {"HSE06": -9.43, "DD-PBE0": -9.43, "r²SCAN": -9.14, "PBEsol": -9.02, "PBEsol on the mesh": -8.96}, "η_in_HSE06": 0.24}], "agreement_between_methods": {"about": "Each is against HSE06. The overlap is 1 − Σ|s − s′|/Σ(|s| + |s′|) over all atoms, and is 1 where their spins are the same. The counts and the mean are over the shells above that have a principal value of 5 MHz or more in HSE06, and the mean is of the changes' sizes, in the principal value whose axis lies nearest to that of HSE06's largest. DD-PBE0 has nearly HSE06's share of exact exchange in this host, so their agreement is little test.", "DD-PBE0": {"overlap_of_the_atoms'_spins": 1.0, "shells_with_the_same_sign_of_a": "8 of 8", "same_strongest_shell": true, "mean_change_in_the_largest_principal_value_percent": 1}, "r²SCAN": {"overlap_of_the_atoms'_spins": 0.98, "shells_with_the_same_sign_of_a": "8 of 8", "same_strongest_shell": true, "mean_change_in_the_largest_principal_value_percent": 9}, "PBEsol": {"overlap_of_the_atoms'_spins": 0.95, "shells_with_the_same_sign_of_a": "8 of 8", "same_strongest_shell": true, "mean_change_in_the_largest_principal_value_percent": 14}}, "host_crystal": {"space_group": "P6_3mc", "primitive_cell_Å": ["3.1071 0.0000 0.0000", "-1.5536 2.6908 0.0000", "0.0000 0.0000 4.9789"], "supercell_matrix": [[-4, 0, 0], [1, -2, 2], [2, 5, 0]], "nearest_image_Å": 12.4}, "run_times": ["a rough start in PBEsol or PBEsol+U, an HSE06 relaxation, and the couplings in HSE06 and then in the three other methods, and in PBEsol on a mesh, in VASP (159 atoms): 2,709 s on 16 vCPUs (Intel Xeon)."]}